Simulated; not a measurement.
{"material": "amorphous C₆₃Si₁₈N₁₄H₅ at 2.781 g/cm³", "family": "covalent amorphous films", "design": {"base": "C", "second": "H", "second_percent": 5, "third": "Si", "third_percent": 18, "fourth": "N", "fourth_percent": 14, "packing": 91}, "nominal_atomic_percent": {"C": 63.0, "H": 5.0, "N": 14.0, "Si": 18.0}, "method": "Learned potentials (NEPs) cooled 6 melts of about 105 atoms (starting temperature 4000 K) at 8.8 to 140 K/ps, at the design's density. Of several coolings of each, the amorphous one of lowest energy was annealed by the learned potential PET-MAD. The amorphous ones were 5 from NEP89. r²SCAN+rVV10 then relaxed each glass's atoms at 0 K. Springs hindered gas molecules from forming while it was hot, and where there is Si they also hinder any O from bonding to C or H. The density is an input. So fast a quench leaves far more dangling bonds than a real film has, and the composition may really crystallise or unmix. VASP then calculated the cells in r²SCAN+rVV10 at one k-point, without spin. A cell counts as relaxed if no force is over 0.15 eV/Å. A learned potential proposes how the ions follow a strain or a field, and directions in which it slides are pinned. That can leave one cell's modulus a fifth too high. The moduli are Voigt's averages, an upper bound. Neighbours are counted within 0.4 Å of the sum of their covalent radii but not across four-membered rings, and their means are over the atoms other than hydrogen. The mean bond length averages each kind of bond's median, and leaves out bonds to hydrogen. The formation energy is from the elements' crystals and molecules, whose runs had their own cutoff and k-meshes, with no correction. The electrons' responses are plain r²SCAN's. The spectrum is of independent electrons on a finer mesh, with the empty bands raised by HSE06's shift. The index is at 633 nm, from ε∞ in a finite field, with that spectrum's dispersion. A defect's absorption can pull a cell's index below √ε∞.", "check_against_measurements": {"summary": "Against measurements on deposited films, at their measured densities, this method's mean error, and its root-mean-square error in a change, were: Young's modulus 15% high and 31% (9 cases, and 4 with no value); index 31% high and 76% (10 cases, and 7 with no value); dielectric constant κ 4% low and 23% (13 cases, and 1 with no value). Over amorphous materials of all sorts, they were 1% high and 2% for 50 bond lengths, and 1% high and 13% for 53 coordination numbers. The index did no better than predicting no change. No formation energy or thermal conductivity was compared.", "properties": {"Young's modulus": {"bar": "missed, with an error in a change of 31%, against a bar of 22% and 143% for predicting no change", "least_change_taken_as_resolved": "37%"}, "dielectric constant κ": {"bar": "missed, with an error in a change of 23%, against a bar of 15% and 40% for predicting no change", "least_change_taken_as_resolved": "27%"}, "mean bond length": {"bar": "missed, with an error in a change of 2.7% among films, against a bar of 2% and 22% for predicting no change", "least_change_taken_as_resolved": "4%"}, "mean coordination number": {"bar": "missed, with an error in a change of 13% (15% among films), against a bar of 10% and 69% for predicting no change", "least_change_taken_as_resolved": "17%"}}, "failed": {"refractive index": "an error in a change of 76%, against a bar of 3.5% and 18% for predicting no change"}}, "caution": "Some of these results are doubtful; see the notes after them.", "density_g_per_cm3": {"mean": 2.781, "standard_error": 0.0, "cells": 5}, "youngs_modulus_gpa": {"mean": 293.045, "standard_error": 7.924, "cells": 5}, "mean_coordination": {"mean": 3.388, "standard_error": 0.022, "cells": 5}, "mean_bond_length_angstrom": {"mean": 1.611, "standard_error": 0.003, "cells": 5}, "formation_energy_ev_per_atom": {"mean": 0.173, "standard_error": 0.018, "cells": 5}, "pressure_gpa": {"mean": 6.594, "standard_error": 0.911, "cells": 5}, "reuss_lower_bound_on_youngs_modulus_gpa": 267.854, "neighbours": {"C": {"C": {"number": 2.695, "median_distance_angstrom": 1.462}, "H": {"number": 0.073, "median_distance_angstrom": 1.088}, "N": {"number": 0.027, "median_distance_angstrom": 1.404}, "Si": {"number": 0.502, "median_distance_angstrom": 1.865}}, "H": {"C": {"number": 0.923, "median_distance_angstrom": 1.088}, "N": {"number": 0.038, "median_distance_angstrom": 1.01}, "Si": {"number": 0.038, "median_distance_angstrom": 1.44}}, "N": {"C": {"number": 0.122, "median_distance_angstrom": 1.404}, "Si": {"number": 2.851, "median_distance_angstrom": 1.727}}, "Si": {"C": {"number": 1.747, "median_distance_angstrom": 1.865}, "N": {"number": 2.221, "median_distance_angstrom": 1.727}, "Si": {"number": 0.042, "median_distance_angstrom": 2.405}}}, "notes_on_the_results": {"known_limit": "A later test found that the cells of amorphous C₆₃Si₁₈N₁₄H₅ at 2.781 g/cm³ (a packing of 91) have partly unmixed. On average, C is 84% of the atoms in a cell's richer half and 37% in the other, where a random mix would give about 71% and 55%. The means over the cells may therefore depend on their size, and needn't be a uniform film's. ", "remarks": ["1 of the 6 melts ended with crystallites or stacked layers, and is left out.", "Cell 1 gave no response to a field. Its ε∞ was very uneven or far too large, as a level in the gap can make it, and is left out.", "Cell 2 gave no response to a field. Its ε∞ was very uneven or far too large, as a level in the gap can make it, and is left out.", "Cell 3 gave no response to a field. Its ε∞ was very uneven or far too large, as a level in the gap can make it, and is left out.", "Cell 4 gave no response to a field. Its ε∞ was very uneven or far too large, as a level in the gap can make it, and is left out.", "HSE06's highest filled and lowest empty levels at Γ, which may be a defect's, lie 0.56, 0.60, 0.56, 0.73 eV apart in the cells. It puts the six levels on each side of the gap 0.60 eV further apart, on average, than r²SCAN does."]}, "run_times": ["melt and quenches on learned NEPs in LAMMPS, and an anneal on PET-MAD-S 1.6, 6 runs (105 to 106 atoms): 5,050 to 8,538 s each on 4 vCPUs (AMD EPYC).", "r²SCAN+rVV10 relaxation in VASP, 5 runs (105 to 106 atoms): 296 to 1,650 s each on 16 vCPUs (AMD EPYC, Intel Xeon).", "r²SCAN response to a field in VASP, 4 runs (105 to 106 atoms): 684 to 1,622 s each on 16 vCPUs (AMD EPYC, Intel Xeon).", "r²SCAN+rVV10 force constants in VASP, 3 runs (105 to 106 atoms): 450 to 606 s each on 16 vCPUs (AMD EPYC, Intel Xeon).", "r²SCAN+rVV10 elastic constants in VASP, 5 runs (105 to 106 atoms): 551 to 756 s each on 16 vCPUs (AMD EPYC, Intel Xeon).", "HSE06 levels in VASP, 4 runs (105 to 106 atoms): 67 to 118 s each on 16 vCPUs (AMD EPYC, Intel Xeon).", "r²SCAN optical spectrum in VASP, 4 runs (105 to 106 atoms): 257 to 342 s each on 16 vCPUs (AMD EPYC).", "r²SCAN+rVV10 force constants in VASP, with no result: 622 s on 16 vCPUs (AMD EPYC)."]}